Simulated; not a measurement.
{"material": "amorphous Y₂O₃ on Ge", "family": "amorphous insulators on silicon, germanium and other cubic channels", "design": {"channel": "Ge", "host": "Y", "guest": null, "share": 0.3, "nitrogen": 0}, "what": "one periodic stack of amorphous Y₂O₃ and Ge(001), with two interfaces", "formula": "Y48Ge88O88", "method": "A stack is periodic, with two abrupt interfaces on Ge(001), and has no native oxide, interlayer, hydrogen or fixed charge. The insulator has just enough extra anions to take the electrons of the faces' cut bonds. The insulator was melted and quenched between the faces by the learned potential PET-MAD, with every mass set to 25 u, under restraints that keep the channel whole, its back bonds free of anions, the anions apart and the film unpolarised. Then r²SCAN relaxed it for up to about eight steps at one k-point, with the channel's inner planes held, and lined up the two sides by the potentials at their atoms. The insulator's edges are medians over 6 cells of the glass alone, which PET-MAD quenched and r²SCAN relaxed. They are from PBE0 with 1/ε∞ of exact exchange, in one snapshot of PET-MAD's zero-point and 300 K vibrations. The channel's edges are HSE06's at r²SCAN's lattice, with the valence edge raised as spin–orbit coupling raises r²SCAN's. The code is our DFT code, but for the channel's lattice and spin–orbit shift and the glass's ε∞, which are VASP's.", "check_against_measurements": {"summary": "This method failed its check, against internal photoemission from one group on 12 channels and photoemission from seven groups on silicon. Between channels, a change in the insulator's conduction edge over the channel's valence edge was 0.68 eV off (root mean square), where 0.5 was allowed and predicting no change gives 0.70. A change of insulator was 0.69 eV off for electrons, against 0.64, and 0.87 for holes, against 0.92. Without silica, both were about twice as far off as predicting no change. Against internal photoemission, the conduction edges of insulators other than silica lay 0.5 eV too low on silicon, on average, and 0.5 eV too high on germanium. Barriers for holes were 0.7 eV too high on average, and Al₂O₃'s and HfO₂'s on silicon 0.9 to 2.3 eV too high. Nine of the alloy channels weren't compared, SiGe among them. The channel's gap, which the barrier for electrons subtracts, is unchecked, as are the density, the permittivity and the bonds.", "properties": {}}, "caveats": ["The potential feels no long-range field, and it sets where the ions near the interface end up, and so the interface's dipole. Melting eight pairs again in r²SCAN moved their mean barriers by up to 0.7 eV, and the standard errors leave that out.", "A stack has a gap if r²SCAN gives it over 0.3 eV at its one k-point. The others are averaged in, and the mean is unsound if they are the majority.", "By our own rule, a cell is partly crystallised if its cations' strongest Bragg peak is over half a perfect crystal's. Glassy ones have 0.15 to 0.4 of it, and some lie between.", "The hybrid's gaps of these glasses can miss those of real films by about 2 eV either way. Silica's is 9.9 eV against a measured 8.9 (Afanas'ev and Stesmans, 2000)."], "this_stack": {"electron_barrier_ev": 2.567, "hole_barrier_ev": 2.278, "r2scan_gap_at_one_k_point_ev": 0.747}, "mean_of_all_stacks": {"electron_barrier_ev": 2.409, "hole_barrier_ev": 2.436, "percent_with_a_gap": 90.0}, "partly_crystallised": false, "strongest_bragg_peak_of_the_cations": 0.481, "mean_atom_of_the_channel_faces": {"bonds_to_insulator_anions": 2.0, "bonds_to_insulator_cations": 0.0, "bonds_along_the_face": 0.0, "share_with_under_four_bonds": 0.0}, "largest_force_left_ev_angstrom": 0.09, "quench_ps": 13.8, "structure_from_learned_potential": {"lattice_angstrom": [[11.361, 0.0, 0.0], [0.0, 11.361, 0.0], [0.0, 0.0, 32.389]], "sites_fractional": [["Ge", 0.0344, 0.0427, 0.4489], ["Ge", 0.2525, 0.2387, 0.4324], ["Ge", 0.0063, 0.4775, 0.4482], ["Ge", 0.2782, 0.7829, 0.4424], ["Ge", 0.487, 0.9945, 0.4419], ["Ge", 0.7896, 0.2727, 0.4439], ["Ge", 0.5317, 0.5125, 0.4315], ["Ge", 0.7358, 0.7394, 0.4401], ["Ge", 0.1284, 0.3787, 0.3952], ["Ge", 0.3837, 0.1207, 0.3916], ["Ge", 0.1286, 0.8887, 0.4008], ["Ge", 0.3777, 0.6321, 0.3972], ["Ge", 0.6471, 0.3706, 0.3931], ["Ge", 0.8905, 0.1309, 0.3988], ["Ge", 0.6275, 0.8814, 0.397], ["Ge", 0.8912, 0.6253, 0.4022], ["Ge", 0.0043, 0.2537, 0.3512], ["Ge", 0.2505, 0.9995, 0.3509], ["Ge", 0.0053, 0.7557, 0.3554], ["Ge", 0.2532, 0.5055, 0.3525], ["Ge", 0.5076, 0.2536, 0.3511], ["Ge", 0.7562, 0.0062, 0.354], ["Ge", 0.503, 0.7548, 0.3519], ["Ge", 0.7629, 0.5081, 0.3521], ["Ge", 0.125, 0.125, 0.3069], ["Ge", 0.375, 0.375, 0.3069], ["Ge", 0.125, 0.625, 0.3069], ["Ge", 0.375, 0.875, 0.3069], ["Ge", 0.625, 0.125, 0.3069], ["Ge", 0.875, 0.375, 0.3069], ["Ge", 0.625, 0.625, 0.3069], ["Ge", 0.875, 0.875, 0.3069], ["Ge", 0.0, 0.0, 0.2631], ["Ge", 0.25, 0.25, 0.2631], ["Ge", 0.0, 0.5, 0.2631], ["Ge", 0.25, 0.75, 0.2631], ["Ge", 0.5, 0.0, 0.2631], ["Ge", 0.75, 0.25, 0.2631], ["Ge", 0.5, 0.5, 0.2631], ["Ge", 0.75, 0.75, 0.2631], ["Ge", 0.125, 0.375, 0.2192], ["Ge", 0.375, 0.125, 0.2192], ["Ge", 0.125, 0.875, 0.2192], ["Ge", 0.375, 0.625, 0.2192], ["Ge", 0.625, 0.375, 0.2192], ["Ge", 0.875, 0.125, 0.2192], ["Ge", 0.625, 0.875, 0.2192], ["Ge", 0.875, 0.625, 0.2192], ["Ge", 0.0, 0.25, 0.1754], ["Ge", 0.25, 0.0, 0.1754], ["Ge", 0.0, 0.75, 0.1754], ["Ge", 0.25, 0.5, 0.1754], ["Ge", 0.5, 0.25, 0.1754], ["Ge", 0.75, 0.0, 0.1754], ["Ge", 0.5, 0.75, 0.1754], ["Ge", 0.75, 0.5, 0.1754], ["Ge", 0.125, 0.125, 0.1315], ["Ge", 0.375, 0.375, 0.1315], ["Ge", 0.125, 0.625, 0.1315], ["Ge", 0.375, 0.875, 0.1315], ["Ge", 0.625, 0.125, 0.1315], ["Ge", 0.875, 0.375, 0.1315], ["Ge", 0.625, 0.625, 0.1315], ["Ge", 0.875, 0.875, 0.1315], ["Ge", 0.0034, 0.0021, 0.0883], ["Ge", 0.2417, 0.2582, 0.0848], ["Ge", 0.9966, 0.5038, 0.0825], ["Ge", 0.2516, 0.747, 0.0872], ["Ge", 0.4954, 0.0091, 0.0891], ["Ge", 0.7489, 0.2518, 0.0868], ["Ge", 0.5065, 0.4982, 0.0851], ["Ge", 0.7499, 0.7472, 0.086], ["Ge", 0.1295, 0.3901, 0.0343], ["Ge", 0.3632, 0.1233, 0.0442], ["Ge", 0.1188, 0.8683, 0.0455], ["Ge", 0.3903, 0.6372, 0.0425], ["Ge", 0.6295, 0.3689, 0.0385], ["Ge", 0.8875, 0.1375, 0.0453], ["Ge", 0.6389, 0.9005, 0.0492], ["Ge", 0.8571, 0.6163, 0.0355], ["Ge", 0.9786, 0.2717, 0.9945], ["Ge", 0.2588, 0.9751, 0.0019], ["Ge", 0.9768, 0.7663, 0.001], ["Ge", 0.295, 0.5018, 0.9926], ["Ge", 0.4831, 0.2499, 0.9995], ["Ge", 0.7829, 0.9999, 0.0025], ["Ge", 0.5025, 0.7997, 0.0061], ["Ge", 0.7444, 0.474, 0.982], ["Y", 0.7088, 0.2964, 0.607], ["Y", 0.4756, 0.4995, 0.6907], ["Y", 0.2579, 0.8668, 0.8345], ["O", 0.6966, 0.2216, 0.7738], ["Y", 0.706, 0.9625, 0.5179], ["O", 0.0887, 0.9308, 0.5928], ["O", 0.6635, 0.6412, 0.5846], ["O", 0.2178, 0.0239, 0.9531], ["O", 0.0624, 0.3286, 0.6588], ["O", 0.7355, 0.9476, 0.8105], ["O", 0.8674, 0.3698, 0.9683], ["O", 0.537, 0.0574, 0.489], ["O", 0.7443, 0.7901, 0.4913], ["Y", 0.4547, 0.3852, 0.9121], ["Y", 0.0809, 0.0509, 0.7534], ["Y", 0.5368, 0.1577, 0.6742], ["Y", 0.8735, 0.2701, 0.793], ["O", 0.9782, 0.0098, 0.4975], ["O", 0.6334, 0.6217, 0.453], ["O", 0.2828, 0.3441, 0.8923], ["Y", 0.4624, 0.607, 0.8032], ["O", 0.3976, 0.3789, 0.983], ["Y", 0.92, 0.8928, 0.818], ["O", 0.1455, 0.702, 0.8559], ["Y", 0.3769, 0.0838, 0.7572], ["O", 0.6176, 0.7362, 0.8746], ["O", 0.6493, 0.516, 0.8114], ["O", 0.9356, 0.275, 0.7281], ["Y", 0.4427, 0.0524, 0.5787], ["O", 0.8195, 0.9868, 0.5682], ["O", 0.1289, 0.7752, 0.6676], ["O", 0.2608, 0.4213, 0.572], ["O", 0.8182, 0.4452, 0.6282], ["O", 0.7242, 0.2059, 0.4869], ["Y", 0.2204, 0.5214, 0.8756], ["Y", 0.2199, 0.7458, 0.7357], ["Y", 0.9359, 0.1665, 0.6739], ["O", 0.3495, 0.879, 0.5984], ["O", 0.8849, 0.2082, 0.6077], ["O", 0.248, 0.9446, 0.7264], ["O", 0.1336, 0.5493, 0.7377], ["O", 0.4293, 0.2432, 0.5557], ["Y", 0.4612, 0.6943, 0.9134], ["O", 0.374, 0.6898, 0.7001], ["O", 0.8699, 0.6858, 0.8293], ["O", 0.8668, 0.8744, 0.9823], ["O", 0.5536, 0.2857, 0.8688], ["O", 0.0274, 0.7751, 0.7646], ["Y", 0.5512, 0.803, 0.7143], ["O", 0.268, 0.0599, 0.5438], ["O", 0.8182, 0.6872, 0.9191], ["O", 0.2856, 0.4359, 0.6823], ["O", 0.7522, 0.8277, 0.7313], ["Y", 0.6731, 0.1698, 0.8998], ["Y", 0.0244, 0.748, 0.6101], ["O", 0.449, 0.4626, 0.7592], ["O", 0.5191, 0.4467, 0.4801], ["O", 0.0674, 0.7258, 0.9607], ["O", 0.6248, 0.3882, 0.5526], ["O", 0.3818, 0.8424, 0.888], ["O", 0.0693, 0.2523, 0.5581], ["O", 0.0201, 0.511, 0.8842], ["O", 0.5381, 0.0094, 0.7232], ["O", 0.8077, 0.2818, 0.8664], ["Y", 0.2411, 0.2445, 0.5322], ["O", 0.1261, 0.1015, 0.6727], ["O", 0.6044, 0.1198, 0.61], ["O", 0.5907, 0.9977, 0.8896], ["O", 0.189, 0.6936, 0.576], ["Y", 0.7176, 0.9551, 0.624], ["Y", 0.4506, 0.427, 0.5873], ["Y", 0.628, 0.5696, 0.5248], ["Y", 0.9969, 0.3872, 0.6019], ["O", 0.0137, 0.1986, 0.9481], ["O", 0.3407, 0.2865, 0.4738], ["Y", 0.2732, 0.3809, 0.7544], ["O", 0.3098, 0.7205, 0.7932], ["Y", 0.2458, 0.2492, 0.6624], ["O", 0.7392, 0.0471, 0.9534], ["O", 0.0539, 0.2114, 0.8627], ["O", 0.4462, 0.5994, 0.5435], ["O", 0.5765, 0.7412, 0.7803], ["Y", 0.75, 0.0341, 0.746], ["O", 0.8842, 0.386, 0.465], ["O", 0.5497, 0.3535, 0.646], ["O", 0.6292, 0.6076, 0.7044], ["O", 0.857, 0.7926, 0.6387], ["O", 0.5098, 0.199, 0.9478], ["O", 0.6023, 0.812, 0.6489], ["O", 0.5834, 0.77, 0.9605], ["Y", 0.4989, 0.7436, 0.5965], ["O", 0.9375, 0.9074, 0.8878], ["O", 0.4227, 0.5786, 0.6285], ["Y", 0.9965, 0.7106, 0.8991], ["Y", 0.0422, 0.5937, 0.8002], ["O", 0.1898, 0.2003, 0.7676], ["Y", 0.571, 0.887, 0.8296], ["O", 0.4285, 0.5492, 0.8693], ["Y", 0.9277, 0.8052, 0.7052], ["O", 0.2605, 0.0643, 0.8748], ["Y", 0.246, 0.5754, 0.5291], ["O", 0.3909, 0.8957, 0.9823], ["Y", 0.5382, 0.2657, 0.5015], ["Y", 0.2364, 0.2331, 0.8387], ["O", 0.3178, 0.5638, 0.9427], ["Y", 0.7379, 0.5865, 0.8692], ["O", 0.0938, 0.5068, 0.4911], ["Y", 0.981, 0.459, 0.708], ["O", 0.1036, 0.9663, 0.8168], ["O", 0.9047, 0.4769, 0.7765], ["O", 0.3856, 0.8872, 0.4608], ["O", 0.41, 0.9654, 0.8079], ["O", 0.5851, 0.9094, 0.5657], ["Y", 0.9592, 0.3357, 0.8994], ["O", 0.1955, 0.442, 0.8153], ["O", 0.9123, 0.082, 0.7864], ["Y", 0.5656, 0.3301, 0.8026], ["O", 0.3852, 0.2343, 0.7104], ["Y", 0.9851, 0.0816, 0.5635], ["Y", 0.7469, 0.6256, 0.6476], ["Y", 0.2245, 0.8771, 0.5473], ["Y", 0.2282, 0.9525, 0.6538], ["Y", 0.7357, 0.8566, 0.9203], ["O", 0.9341, 0.9957, 0.7099], ["O", 0.2296, 0.7451, 0.4922], ["O", 0.3957, 0.2472, 0.7984], ["Y", 0.0787, 0.0556, 0.9005], ["O", 0.3631, 0.1021, 0.6392], ["O", 0.6601, 0.4818, 0.9356], ["O", 0.1463, 0.1524, 0.4621], ["O", 0.8683, 0.6145, 0.7047], ["Y", 0.2358, 0.596, 0.6477], ["Y", 0.7498, 0.6294, 0.762], ["O", 0.0493, 0.5627, 0.6293], ["O", 0.7359, 0.1057, 0.6777], ["Y", 0.3998, 0.0154, 0.9156]]}, "structure_after_r2scan": {"lattice_angstrom": [[11.361, 0.0, 0.0], [0.0, 11.361, 0.0], [0.0, 0.0, 32.389]], "sites_fractional": [["Ge", 0.0366, 0.0264, 0.449], ["Ge", 0.2431, 0.2363, 0.4313], ["Ge", 0.9936, 0.4707, 0.4424], ["Ge", 0.2772, 0.7731, 0.4396], ["Ge", 0.4803, 0.9892, 0.4387], ["Ge", 0.7746, 0.2702, 0.4413], ["Ge", 0.5296, 0.5087, 0.4311], ["Ge", 0.728, 0.7313, 0.4398], ["Ge", 0.1225, 0.3736, 0.3926], ["Ge", 0.3778, 0.1213, 0.391], ["Ge", 0.1306, 0.8819, 0.3991], ["Ge", 0.3764, 0.624, 0.3963], ["Ge", 0.642, 0.3711, 0.3909], ["Ge", 0.8843, 0.1224, 0.4014], ["Ge", 0.6246, 0.876, 0.3962], ["Ge", 0.8839, 0.6245, 0.4009], ["Ge", 0.998, 0.245, 0.3511], ["Ge", 0.2488, 0.9977, 0.3498], ["Ge", 0.0022, 0.7534, 0.3541], ["Ge", 0.2501, 0.5015, 0.3511], ["Ge", 0.5042, 0.2518, 0.35], ["Ge", 0.7542, 0.0023, 0.3535], ["Ge", 0.4997, 0.7507, 0.3513], ["Ge", 0.7603, 0.5073, 0.3507], ["Ge", 0.125, 0.125, 0.3069], ["Ge", 0.375, 0.375, 0.3069], ["Ge", 0.125, 0.625, 0.3069], ["Ge", 0.375, 0.875, 0.3069], ["Ge", 0.625, 0.125, 0.3069], ["Ge", 0.875, 0.375, 0.3069], ["Ge", 0.625, 0.625, 0.3069], ["Ge", 0.875, 0.875, 0.3069], ["Ge", 0.0, 0.0, 0.2631], ["Ge", 0.25, 0.25, 0.2631], ["Ge", 0.0, 0.5, 0.2631], ["Ge", 0.25, 0.75, 0.2631], ["Ge", 0.5, 0.0, 0.2631], ["Ge", 0.75, 0.25, 0.2631], ["Ge", 0.5, 0.5, 0.2631], ["Ge", 0.75, 0.75, 0.2631], ["Ge", 0.125, 0.375, 0.2192], ["Ge", 0.375, 0.125, 0.2192], ["Ge", 0.125, 0.875, 0.2192], ["Ge", 0.375, 0.625, 0.2192], ["Ge", 0.625, 0.375, 0.2192], ["Ge", 0.875, 0.125, 0.2192], ["Ge", 0.625, 0.875, 0.2192], ["Ge", 0.875, 0.625, 0.2192], ["Ge", 0.0, 0.25, 0.1754], ["Ge", 0.25, 0.0, 0.1754], ["Ge", 0.0, 0.75, 0.1754], ["Ge", 0.25, 0.5, 0.1754], ["Ge", 0.5, 0.25, 0.1754], ["Ge", 0.75, 0.0, 0.1754], ["Ge", 0.5, 0.75, 0.1754], ["Ge", 0.75, 0.5, 0.1754], ["Ge", 0.125, 0.125, 0.1315], ["Ge", 0.375, 0.375, 0.1315], ["Ge", 0.125, 0.625, 0.1315], ["Ge", 0.375, 0.875, 0.1315], ["Ge", 0.625, 0.125, 0.1315], ["Ge", 0.875, 0.375, 0.1315], ["Ge", 0.625, 0.625, 0.1315], ["Ge", 0.875, 0.875, 0.1315], ["Ge", 0.0021, 0.0013, 0.0886], ["Ge", 0.2406, 0.2565, 0.0853], ["Ge", 0.9938, 0.5024, 0.0828], ["Ge", 0.2492, 0.7466, 0.0879], ["Ge", 0.4942, 0.0077, 0.0893], ["Ge", 0.7479, 0.2507, 0.0873], ["Ge", 0.5038, 0.4981, 0.0857], ["Ge", 0.7489, 0.7457, 0.0862], ["Ge", 0.1199, 0.3809, 0.0347], ["Ge", 0.3554, 0.1155, 0.0447], ["Ge", 0.1121, 0.8629, 0.0461], ["Ge", 0.3807, 0.6303, 0.0429], ["Ge", 0.6208, 0.3628, 0.0396], ["Ge", 0.878, 0.1281, 0.0454], ["Ge", 0.6298, 0.8912, 0.0488], ["Ge", 0.8519, 0.6112, 0.0354], ["Ge", 0.9698, 0.2583, 0.9946], ["Ge", 0.2475, 0.9687, 0.0022], ["Ge", 0.9696, 0.7621, 0.0012], ["Ge", 0.2834, 0.4907, 0.9951], ["Ge", 0.4731, 0.2432, 0.0013], ["Ge", 0.7712, 0.9901, 0.0022], ["Ge", 0.4899, 0.7904, 0.0067], ["Ge", 0.7349, 0.46, 0.9827], ["Y", 0.6724, 0.2763, 0.6088], ["Y", 0.4456, 0.4846, 0.691], ["Y", 0.2285, 0.8398, 0.8372], ["O", 0.677, 0.1989, 0.7775], ["Y", 0.6645, 0.9369, 0.5188], ["O", 0.0536, 0.9236, 0.5953], ["O", 0.6216, 0.6187, 0.5899], ["O", 0.2014, 0.0104, 0.9533], ["O", 0.0321, 0.3121, 0.6601], ["O", 0.7045, 0.9269, 0.8097], ["O", 0.8586, 0.3596, 0.9705], ["O", 0.5228, 0.0511, 0.487], ["O", 0.746, 0.7882, 0.4893], ["Y", 0.4294, 0.3686, 0.9129], ["Y", 0.0514, 0.031, 0.7487], ["Y", 0.5015, 0.1323, 0.674], ["Y", 0.8576, 0.2414, 0.7965], ["O", 0.0114, 0.9786, 0.5001], ["O", 0.6249, 0.6175, 0.4559], ["O", 0.2577, 0.3272, 0.8936], ["Y", 0.4291, 0.5832, 0.8029], ["O", 0.3865, 0.3705, 0.9849], ["Y", 0.8892, 0.8714, 0.819], ["O", 0.1148, 0.6781, 0.8558], ["Y", 0.3492, 0.0571, 0.7594], ["O", 0.5931, 0.7184, 0.8759], ["O", 0.6221, 0.4966, 0.8122], ["O", 0.9038, 0.2432, 0.7292], ["Y", 0.4053, 0.0324, 0.5777], ["O", 0.7849, 0.9725, 0.5658], ["O", 0.0994, 0.7587, 0.6677], ["O", 0.2261, 0.4068, 0.5681], ["O", 0.7882, 0.421, 0.6316], ["O", 0.7021, 0.2157, 0.4843], ["Y", 0.1949, 0.5035, 0.8761], ["Y", 0.1937, 0.7369, 0.7367], ["Y", 0.9001, 0.1456, 0.673], ["O", 0.3045, 0.8588, 0.5948], ["O", 0.8518, 0.1908, 0.6073], ["O", 0.2187, 0.9284, 0.7283], ["O", 0.0994, 0.5462, 0.7306], ["O", 0.3983, 0.2281, 0.5558], ["Y", 0.4371, 0.6773, 0.9152], ["O", 0.3489, 0.669, 0.7049], ["O", 0.8418, 0.6608, 0.8271], ["O", 0.8565, 0.8662, 0.9833], ["O", 0.5273, 0.2684, 0.8697], ["O", 0.0041, 0.7724, 0.7652], ["Y", 0.5209, 0.7857, 0.7156], ["O", 0.2404, 0.0475, 0.5418], ["O", 0.7925, 0.6653, 0.9202], ["O", 0.2583, 0.4044, 0.6877], ["O", 0.7221, 0.8065, 0.7325], ["Y", 0.6481, 0.1533, 0.9009], ["Y", 0.994, 0.7329, 0.6096], ["O", 0.4285, 0.4373, 0.759], ["O", 0.5082, 0.4369, 0.4783], ["O", 0.0513, 0.7255, 0.9583], ["O", 0.591, 0.3742, 0.5551], ["O", 0.3522, 0.8227, 0.89], ["O", 0.0406, 0.234, 0.5595], ["O", 0.999, 0.4909, 0.8884], ["O", 0.5109, 0.9907, 0.7254], ["O", 0.7832, 0.2614, 0.8678], ["Y", 0.2117, 0.2322, 0.5307], ["O", 0.0928, 0.0814, 0.6766], ["O", 0.5701, 0.0986, 0.6091], ["O", 0.5651, 0.9803, 0.8905], ["O", 0.1207, 0.6925, 0.5622], ["Y", 0.683, 0.9358, 0.6234], ["Y", 0.4101, 0.4116, 0.5881], ["Y", 0.5943, 0.5538, 0.5284], ["Y", 0.9662, 0.3681, 0.6028], ["O", 0.9971, 0.1841, 0.9483], ["O", 0.3234, 0.2819, 0.4747], ["Y", 0.2578, 0.346, 0.7555], ["O", 0.273, 0.6932, 0.7947], ["Y", 0.2131, 0.2242, 0.6635], ["O", 0.7213, 0.0331, 0.9536], ["O", 0.0267, 0.1938, 0.861], ["O", 0.4129, 0.5811, 0.5456], ["O", 0.545, 0.7184, 0.7817], ["Y", 0.722, 0.0159, 0.7464], ["O", 0.8719, 0.3831, 0.4601], ["O", 0.5128, 0.3338, 0.6469], ["O", 0.599, 0.5932, 0.7034], ["O", 0.8222, 0.77, 0.6393], ["O", 0.4963, 0.1917, 0.9499], ["O", 0.5548, 0.8112, 0.6498], ["O", 0.5633, 0.7524, 0.9609], ["Y", 0.4539, 0.7255, 0.5997], ["O", 0.8923, 0.8821, 0.889], ["O", 0.3678, 0.5595, 0.6311], ["Y", 0.9691, 0.6896, 0.8998], ["Y", 0.0227, 0.5776, 0.7982], ["O", 0.1612, 0.173, 0.7711], ["Y", 0.5439, 0.8655, 0.831], ["O", 0.4039, 0.5325, 0.8705], ["Y", 0.8964, 0.7833, 0.7058], ["O", 0.2406, 0.0513, 0.8747], ["Y", 0.2129, 0.5666, 0.5274], ["O", 0.3789, 0.8872, 0.9834], ["Y", 0.5139, 0.2567, 0.5024], ["Y", 0.2129, 0.2162, 0.84], ["O", 0.2961, 0.5469, 0.9442], ["Y", 0.7108, 0.5659, 0.8701], ["O", 0.0795, 0.4959, 0.4855], ["Y", 0.9443, 0.4316, 0.7117], ["O", 0.0679, 0.9408, 0.8332], ["O", 0.8972, 0.4426, 0.7794], ["O", 0.3836, 0.8782, 0.457], ["O", 0.3791, 0.9332, 0.8084], ["O", 0.5472, 0.8826, 0.5656], ["Y", 0.9359, 0.3162, 0.9005], ["O", 0.1775, 0.4276, 0.8142], ["O", 0.8911, 0.0525, 0.7868], ["Y", 0.5454, 0.3095, 0.8036], ["O", 0.3508, 0.2015, 0.7113], ["Y", 0.9521, 0.0666, 0.5635], ["Y", 0.7211, 0.5997, 0.6491], ["Y", 0.1734, 0.8712, 0.54], ["Y", 0.1913, 0.9324, 0.6496], ["Y", 0.7152, 0.8401, 0.9204], ["O", 0.8976, 0.9748, 0.7079], ["O", 0.224, 0.7362, 0.4884], ["O", 0.3726, 0.2251, 0.7987], ["Y", 0.0534, 0.0306, 0.8952], ["O", 0.3269, 0.0804, 0.6381], ["O", 0.6509, 0.4604, 0.9367], ["O", 0.1343, 0.1497, 0.4596], ["O", 0.8372, 0.5919, 0.7086], ["Y", 0.1871, 0.5636, 0.6602], ["Y", 0.7157, 0.616, 0.7642], ["O", 0.0189, 0.5471, 0.6273], ["O", 0.7014, 0.0899, 0.6767], ["Y", 0.3761, 0.9982, 0.9154]]}, "definitions": "The barrier for holes is the channel's valence edge less the insulator's, and that for electrons is the insulator's conduction edge less the channel's. By our own rule, the glass's valence edge passes over one filled level for every 20 anions, which in oxides usually puts it 0.2 to 0.7 eV under the highest, and with nitrogen can put it further. Its conduction edge passes over up to as many empty levels that are spread over fewer than ten atoms.", "run_times": ["r²SCAN and HSE06 on the channel's crystal in our DFT code (8 atoms): 44 s on 16 vCPUs (Intel Xeon).", "melt, quench and vibrations of the glass with PET-MAD, 6 runs (100 atoms): 794 to 1,457 s each on 4 vCPUs (AMD EPYC, Intel Xeon).", "r²SCAN relaxation of the glass in our DFT code, 6 runs (100 atoms): 71 to 793 s each on 16 vCPUs (AMD EPYC, Intel Xeon).", "levels of the glass in our DFT code, once with HSE06 and twice with dielectric-dependent PBE0, 6 runs (100 atoms): 268 to 374 s each on 16 vCPUs (AMD EPYC, Intel Xeon).", "melt and quench of the insulator on the channel with PET-MAD, 10 runs (224 atoms): 803 to 1,233 s each on 16 vCPUs (AMD EPYC, Intel Xeon).", "r²SCAN relaxation of the stack in our DFT code, 10 runs (224 atoms): 229 to 606 s each on 16 vCPUs (AMD EPYC, Intel Xeon)."]}